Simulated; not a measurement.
{"formula": "BaLaMgRuO6", "space_group": "I-4", "property": "Bader charges", "method": {"name": "r²SCAN, with Bader's analysis of the density", "program": "our DFT code", "known_error": "In our tests on over 100 crystals, our DFT code's and VASP's mean charges of an element differed by 0.01 e in the median, and by about 0.3 e at most, in perchlorates, where our DFT code's match a calculation with all the electrons."}, "notes": ["A Bader charge is not an oxidation state: in a salt it's usually smaller, and in an alloy it also counts how the atoms share the space.", "Our own script averages the atoms' charges, and gives any maximum of the density on a bond between two like atoms of a non-metal or metalloid to those atoms.", "The remaining notes are on the crystal's structure and ground state.", "r²SCAN can choose the wrong magnetic order, or give one to a crystal that really has none."], "caution": "The crystal's structure or ground state is in some doubt; see the notes after the results.", "values": {"mean_charges_e": {"Ba": 1.57, "La": 2.17, "Mg": 1.76, "Ru": 2.09, "O": -1.26}, "mean_basin_volumes_Å3": {"Ba": 20.1, "La": 18.3, "Mg": 4.5, "Ru": 9.5, "O": 12.4}}, "structure": {"cell": {"a": 5.605, "c": 8.063}, "sites": [["Ba", "2a", 0, 0, 0], ["La", "2b", 0, 0, 0.5], ["Mg", "2c", 0, 0.5, 0.25], ["Ru", "2d", 0, 0.5, 0.75], ["O", "4f", 0, 0.5, 0.5074], ["O", "8g", 0.2007, 0.215, 0.7346]], "relaxed_in": "r²SCAN", "starting_structure": "a calculated one from the Materials Project"}, "ground_state": {"method": "r²SCAN", "program": "our DFT code", "energy_above_hull_meV_per_atom": 14, "magnetic_order": "antiferromagnetic"}, "notes_on_the_results": {"notes": ["The remaining notes are on the crystal's structure and ground state.", "Without a U, the gap in r²SCAN of a compound with moments on an open d shell can be several times too narrow.", "The ground state leaves out spin–orbit coupling, which is strong on Ru, and can change or remove the moments, and with them the order and any gap."]}, "run_times": {"this_property": ["Our DFT code, r²SCAN single point with Bader charges (20 atoms, 150 k-points, spin-polarised): 41 s on 16 vCPUs (AMD EPYC)."]}}